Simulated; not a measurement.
{"formula": "Fe3O4", "space_group": "Imma", "property": "relaxed structure and ground state", "method": {"name": "r²SCAN+U (U = 2.5 eV on Fe)", "program": "dft", "in_general": "The crystal is relaxed with density functional theory in a plane-wave PAW code, using r²SCAN+U, with spin. That is r²SCAN, a meta-GGA functional, with Dudarev's U of 1.4 eV on Ti, 1 eV on V, 1 eV on Cr, 1.7 eV on Mn, 2.5 eV on Fe, 2.3 eV on Co, 2.4 eV on Ni, 2.7 eV on Mo and 3 eV on W. DFT starts from a learned potential's guess (PET-MAD or PET-OMat) where that lies near the starting structure, and from the starting structure too where the guess goes far. A few collinear magnetic orders are tried wherever a moment survives, and the relaxation keeps the starting symmetry unless such an order, or an order of the orbitals, lowers it. All this is at 0 K, for perfectly ordered crystals, without zero-point energy, spin–orbit coupling or long-range dispersion forces. Each U acts on the metal's d orbitals, made orthogonal to its neighbours' orbitals. Shinagawa et al. fitted the values to oxides' enthalpies and cathodes' voltages (2026, arXiv:2611.35542), and we refitted V's and Fe's to measured enthalpies, since theirs act on other orbitals and are too strong on these. With a U the d electrons can settle in several states. So where a magnetic ion's electrons have a choice of orbitals, or a magnet has little or no gap, the DFT code searches for the lowest state within the cell. Where its orbitals have less symmetry than the crystal, the atoms are free to follow. Bonding puts some charge into orbitals that are formally empty, most often under 0.4 of an electron for each orbital and spin, but up to about 0.75 in those that point at the anions around trivalent or tetravalent Mn or Ni. So a d shell's printed occupations add up to more than its ion's count, by about 0.3 for a divalent ion in an oxide, 1 for a trivalent one, 2 for a tetravalent one, and 2 to 4.5 where it is formally empty.", "caveats": ["The reference energies of O₂, F₂, Cl₂ and each metal with a U, and most values of U, were fitted to measured formation enthalpies, which may have included this crystal's.", "Iron's U was chosen here to suit measured enthalpies, one measured voltage and the measured band gap of Fe₂O₃."]}, "caution": "Some of these results are doubtful; see the notes after them.", "structure": {"cell": {"a": 5.914, "b": 5.979, "c": 8.506}, "sites": [["Fe", "4a", 0, 0, 0], ["Fe", "4c", 0.25, 0.25, 0.25], ["Fe", "4e", 0, 0.25, 0.6309], ["O", "8h", 0, 0.0041, 0.2382], ["O", "8i", 0.2358, 0.25, 0.9982]], "relaxed_in": "r²SCAN+U (U = 2.5 eV on Fe)", "starting_structure": "a measured one from the Crystallography Open Database", "before_relaxation": {"space_group": "Fd-3m", "origin_choice": 2, "cell": {"a": 8.395}, "sites": [["Fe", "8a", 0.125, 0.125, 0.125], ["Fe", "16d", 0.5, 0.5, 0.5], ["O", "32e", 0.2546, 0.2546, 0.2546]]}}, "values": {"volume_Å3_per_atom": 10.74, "density_g_per_cm3": 5.11, "formation_energy_eV_per_atom": -1.65, "band_gap_eV": 0.46, "least_direct_gap_eV": 0.58, "magnetic_order": "ferrimagnetic", "net_spin_moment_μB_per_formula_unit": 4.0, "largest_atomic_spin_moment_μB": 3.95}, "measured": ["Measured at 293 K, in space group Fd-3m: a = 8.395 Å (Gatta et al., Physics and Chemistry of Minerals, 2007; COD 9010939). The relaxed volume is 1.7% larger. The relaxed crystal is less symmetric than the measured one: its cell's shape differs by strains of up to 0.9%, and its atoms are displaced by up to 0.07 Å."], "notes_on_the_results": {"notes": ["Relaxed Fe₃O₄: space group Imma, 14 atoms in the primitive cell, 10.74 Å³ per atom, 5.11 g/cm³", "The crystal began in space group Fd-3m with 14 atoms in the primitive cell, and lost some of that symmetry.", "Neighbours: Fe1 has 6 O (2 at 2.03 and 4 at 2.04 Å) [FeO₆ octahedron, angles 86 to 94°]. Fe2 has 6 O (4 at 2.09 and 2 at 2.14 Å) [FeO₆ octahedron, angles 86 to 94°]. Fe3 has 4 O (2 at 1.88 and 2 at 1.91 Å) [FeO₄ tetrahedron]. O1 has 4 Fe (1 at 1.88, 1 at 2.03 and 2 at 2.09 Å). O2 has 4 Fe (1 at 1.91, 2 at 2.04 and 1 at 2.14 Å). The shortest Fe–Fe distance is 2.96 Å.", "Formation energy: −1.650 eV per atom, from Fe's fitted energy and O₂'s fitted energy.", "Magnetism: ferrimagnetic, with a net moment of 4.00 μB per formula unit (μ₀M = 0.620 T). Spins are parallel out to 2.99 Å, and opposed in all of the Fe1–Fe3 pairs at 3.48 Å and in all of the Fe2–Fe3 pairs at 3.49 Å. The moments within atomic spheres, whose radii are about 0.4 of each atom's shortest bond and so grow with it, are Fe3 −3.72, Fe1 3.95, Fe2 3.43, O2 0.09 μB.", "This is the lowest state found from 19 collinear starts. On the structure relaxed from parallel spins, rougher runs with fewer k-points give the states these energies in meV per Fe, by the share of pairs that are opposed: this order (none of Fe2–Fe2 at 2.99 Å, none of Fe1–Fe1 at 3.01 Å, none of Fe1–Fe2 at 3.01 Å, all of Fe1–Fe3 at 3.50 Å and all of Fe2–Fe3 at 3.57 Å), −184; all of Fe2–Fe2 at 2.99 Å, none of Fe1–Fe1 at 3.01 Å, half of Fe1–Fe2 at 3.01 Å, all of Fe1–Fe3 at 3.50 Å and half of Fe2–Fe3 at 3.57 Å, −144; none of Fe2–Fe2 at 2.99 Å, all of Fe1–Fe1 at 3.01 Å, half of Fe1–Fe2 at 3.01 Å, half of Fe1–Fe3 at 3.50 Å and all of Fe2–Fe3 at 3.57 Å, −118; parallel, 0. With each relaxed and with the full k-points, this state lies 193 meV per Fe below parallel spins. The list leaves out further states, from −107 up.", "Occupations of the d shells' natural orbitals, out of 1 for each spin, with U = 2.5 eV on Fe: Fe3, majority 0.99 × 5 and minority 0.22, 0.21, 0.20, 0.14, 0.13; Fe1, majority 1.00 × 3, 0.99 × 2 and minority 0.27 × 2, 0.12, 0.09, 0.08; Fe2, majority 1.00 × 2, 0.99, 0.98 × 2 and minority 0.94, 0.14, 0.11, 0.04 × 2.", "These electrons may settle in several states, and this is the lowest that a search found in this cell. Their orbitals have less symmetry than the starting structure, and the atoms were free to follow.", "Band gap (r²SCAN+U): 0.46 eV, indirect, from the zone-boundary point k = (0, 0, 1) to Γ. Both edges belong to the minority spin. The least direct gap within one spin is 0.58 eV, at the zone-boundary point k = (0, 0, 1). Here k is in the reciprocal axes of the conventional cell."]}, "run_times": {"this_calculation": ["r²SCAN+U single point, 24 runs: from 10 s (14 atoms, 48 k-points, spin-polarised, light settings) to 5.3 min (14 atoms, 72 k-points, spin-polarised, light settings) on 4 vCPUs, summing to 25 min.", "r²SCAN+U single point, 3 runs (14 atoms, spin-polarised): from 15 s (72 k-points, light settings) to 25 s (360 k-points) on 16 vCPUs (AMD EPYC), summing to 62 s.", "r²SCAN+U search for the lowest filling of the orbitals, 3 runs (14 atoms, 16 k-points, spin-polarised, light settings): 7 s to 5.0 min each on 4 vCPUs (AMD EPYC), summing to 6.2 min.", "r²SCAN+U relaxation, 6 runs (14 atoms, spin-polarised): from 45 s (5×5×5 k-mesh, 7 steps) to 4.2 min (7×7×7 k-mesh, 7 steps) on 16 vCPUs, summing to 10 min.", "r²SCAN+U single point with band energies, 2 runs (14 atoms, 245 k-points, spin-polarised): 12 s (bands at 16 k-points) and 18 s (bands at 155 k-points) on 16 vCPUs (AMD EPYC).", "Together these used 5.2 vCPU-hours."]}}